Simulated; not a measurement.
{"formula": "LiRhZrO4", "space_group": "Imma", "property": "refractive index and optical absorption", "method": {"name": "r²SCAN by independent particles, moved to HSE06's gap, without excitons, local fields, phonons or spin–orbit coupling", "program": "dft", "known_error": "In our tests on 54 crystals with direct gaps over 1.2 eV, it missed the refractive index measured below the gap by 3% on average, while Abbe numbers were about a quarter too high, and absorption near the edge was often only half the measured."}, "notes": ["If this gap lies between the filled and the empty d levels of Rh, excitations within that shell can absorb light far below it.", "The onsets share the error of HSE06's gap. In our tests on 13 compounds of Ru, Rh or Os without moments, to which it gave under 2.3 eV, HSE06's gap was always wider than the measured one, by 0.35 eV on average.", "Coordinates of k are in the reciprocal axes of the conventional cell.", "The remaining notes are on the crystal's structure and ground state.", "In our tests on compounds of Rh, Ir, Pd, Pt or Au with oxygen or a halogen, the gap in r²SCAN was typically 30 to 50% narrower than HSE06's, which may itself be too wide."], "values": {"refractive_index_at_long_wavelengths": 2.15, "electronic_permittivity": 4.64, "refractive_index_at_589_nm": 2.22, "refractive_index_at_589_nm_by_polarisation": {"along a": 2.28, "along b": 2.2, "along c": 2.18}, "birefringence_at_long_wavelengths": 0.071, "birefringence_at_589_nm": 0.097, "abbe_number": 23, "onset_of_direct_absorption_at_1_per_μm_eV": 3.73, "onset_above_band_gap_eV": 0.7, "onset_of_direct_absorption_at_10_per_μm_eV": 3.98, "direct_absorption_at_589_nm_per_μm": 0, "efficiency_of_an_ideal_solar_cell_0.5_μm_thick_by_direct_absorption_percent": 0.5}, "structure": {"cell": {"a": 6.129, "b": 6.4, "c": 8.316}, "sites": [["Li", "4e", 0, 0.25, 0.6156], ["Rh", "4c", 0.25, 0.25, 0.25], ["Zr", "4a", 0, 0, 0], ["O", "8h", 0, 0.0326, 0.2524], ["O", "8i", 0.2242, 0.25, 1.0002]], "relaxed_in": "r²SCAN", "starting_structure": "a calculated one from the Alexandria database"}, "ground_state": {"method": "r²SCAN", "program": "dft", "energy_above_hull_meV_per_atom": 69, "magnetic_order": "none"}, "notes_on_the_results": {"notes": ["Every transition is moved up by 1.48 eV, which makes the least direct gap 3.03 eV, as in HSE06. That is also its band gap.", "The transition across r²SCAN's least direct gap, at the zone-boundary point k = (0, 0, 1), is forbidden or nearly so: its Kane energy 2|p|²/m is under 0.01 eV. The first transition at that point whose mean Kane energy is 1 eV or more lies 2.77 eV higher.", "Direct absorption that is under 1 per μm, but can still matter in a thick piece, begins at the least direct gap of 3.03 eV.", "The polarisations' onsets lie close together: their spread, from where one reaches 1 per μm to where all do, is 0.03 eV.", "Up to 10 eV, the mean ε₂, smoothed by 0.1 eV, has peaks of 3.0 at 4.5 eV, 7.2 at 7.2 eV and 4.9 at 8.6 eV.", "Sunlight (AM1.5G) offers 1.7 mA/cm² above the band gap of 3.03 eV, of which a film 500 nm thick on a mirror, with no reflection at its front, absorbs 0.2. With only the radiative loss of a perfect absorber with that gap, a film's efficiency would be 0.5%."]}, "run_times": {"this_property": ["HSE06 single point (14 atoms, 4×4×4 k-mesh): 24 s on 16 vCPUs (Intel Xeon).", "r²SCAN single point with independent-particle optics (14 atoms, 5×5×5 k-mesh, 114 bands, k·p interpolation between the k-points): 2.2 min on 4 vCPUs (Intel Xeon).", "r²SCAN single point with independent-particle optics (14 atoms, 5×5×5 k-mesh, 1 k-point for the optics, 40 empty bands): 28 s on 4 vCPUs (Intel Xeon).", "Together these used 17 vCPU-minutes."]}}